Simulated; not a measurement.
{"formula": "FeRhPtZn", "space_group": "F-43m", "property": "magnetocrystalline anisotropy and orbital moments", "method": {"name": "r²SCAN with spin–orbit coupling, by second variation with a local stand-in for r²SCAN's exchange–correlation kernel in the spins' response", "program": "dft", "known_error": "We haven't tested its orbital moments against measurements."}, "notes": ["Orbital moments are means over a site's atoms, within atomic spheres, in second variation, and positive where parallel to the atom's spin.", "The finest k-mesh has 729 points, with 43 empty bands and a smearing of 0.1 eV.", "The remaining notes are on the crystal's structure and ground state.", "r²SCAN puts the magnetic metals Cr, Fe and Co too low in energy beside many of their compounds, so one that has been made can seem unstable, most of all where that element is among its competing phases.", "r²SCAN can give a metal moments that are too large, or that the real one lacks, and can choose the wrong order."], "caution": "The crystal's structure or ground state is in some doubt; see the notes after the results.", "values": {"anisotropy_constant_MJ_per_m3": null, "spin_magnetisation_T": 0.92, "orbital_moments_μB": {"spins along a": {"Fe": 0.042, "Rh": 0.017, "Pt": 0.073}}}, "structure": {"cell": {"a": 6.028}, "sites": [["Fe", "4a", 0, 0, 0], ["Rh", "4c", 0.25, 0.25, 0.25], ["Pt", "4d", 0.75, 0.75, 0.75], ["Zn", "4b", 0.5, 0.5, 0.5]], "relaxed_in": "r²SCAN", "starting_structure": "a calculated one from the Alexandria database"}, "ground_state": {"method": "r²SCAN", "program": "dft", "energy_above_hull_meV_per_atom": 17, "magnetic_order": "ferromagnetic"}, "notes_on_the_results": {"notes": ["Spin–orbit coupling is added to the collinear state by second variation. In r²SCAN the spin moments within atomic spheres are Fe 3.45, Rh 0.65, Pt 0.32 μB.", "The crystal and its order are cubic, so to second order in the coupling no direction is favoured. The fourth-order constant that is left isn't calculated. In a metal it is usually some hundredths of a MJ/m³, but can be much more where an atom has a large orbital moment.", "The remaining notes are on the crystal's structure and ground state.", "Spin–orbit coupling takes the ground state's density of states at the Fermi level from 0.83 to 0.65 per eV per atom. So large a change may come from a sharp peak, and is then unreliable."]}, "run_times": {"this_property": ["r²SCAN single point with force-theorem magnetic anisotropy (4 atoms, 9×9×9 k-mesh, spin-polarised): 27 s on 4 vCPUs (AMD EPYC)."]}}